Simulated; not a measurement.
{"material": "amorphous Hf₅₃Al₃₉Nb₈ oxide", "family": "amorphous high-κ oxides", "design": {"base": "Hf", "second": "Al", "second_percent": 39, "third": "Nb", "third_percent": 8, "fourth": null, "fourth_percent": 0, "nitrogen": 0}, "nominal_atomic_percent": {"Al": 13.71, "Hf": 18.63, "Nb": 2.81, "O": 64.85}, "method": "One cell of this glass, which learned potentials quenched from the melt and DFT then relaxed. One cell's values scatter about the glass's. Springs kept the hot anions from pairing. So fast a quench leaves more disorder than a real glass has, and the composition may really crystallise or unmix. VASP then calculated the cells in r²SCAN+rVV10 at one k-point, without spin. A learned potential proposes how the ions follow a strain or a field, and directions in which it slides are pinned. That can leave one cell's modulus a fifth too high. The moduli are Voigt's averages, an upper bound. Neighbours are counted within 1.32 times the cation's usual distance to its three nearest anions, and their means are over the cations. The mean bond length averages each kind of bond's median. The formation energy is from the elements' crystals and molecules, with no correction. The electrons' responses are plain r²SCAN's. The spectrum is of independent electrons on a finer mesh, with the empty bands raised by HSE06's shift. Tauc's line is fitted where α is 30,000 to 200,000 per cm, and no gap is given where it ends well below the cells' lowest transitions. The index is at 633 nm, from ε∞ in a finite field, with that spectrum's dispersion.", "check_against_measurements": {"summary": "Against measurements on dense films and bulk glasses of oxides and oxynitrides, this method's mean error, and its root-mean-square error in a change, were: density 1% low and 5% (45 cases); Young's modulus 18% low and 21% (29 cases); index 1% high and 3% (34 cases); dielectric constant κ 3% low and 37% (76 cases); Tauc gap 13% low and 23% (31 cases, and 1 with no value). Over amorphous materials of all sorts, they were 1% high and 2% for 50 bond lengths, and 1% high and 13% for 53 coordination numbers. No formation energy or thermal conductivity was compared.", "properties": {"density": {"bar": "met", "least_change_taken_as_resolved": "12%"}, "Young's modulus": {"bar": "missed, with an error in a change of 21% (23% among films), against a bar of 11% and 64% for predicting no change", "least_change_taken_as_resolved": "26%"}, "refractive index": {"bar": "missed, with an error in a change of 4.1% among films, against a bar of 3.5% and 19% for predicting no change", "least_change_taken_as_resolved": "7%"}, "dielectric constant κ": {"bar": "missed, with an error in a change of 37% (45% among films), against a bar of 15% and 90% for predicting no change", "least_change_taken_as_resolved": "57%"}, "Tauc gap": {"bar": "missed, with an error in a change of 23%, against a bar of 9% and 39% for predicting no change", "least_change_taken_as_resolved": "26%"}, "mean bond length": {"bar": "missed, with an error in a change of 2.7% among films, against a bar of 2% and 22% for predicting no change", "least_change_taken_as_resolved": "4%"}, "mean coordination number": {"bar": "missed, with an error in a change of 13% (15% among films), against a bar of 10% and 69% for predicting no change", "least_change_taken_as_resolved": "17%"}}}, "atoms_in_the_cell": {"Al": 13, "Hf": 18, "Nb": 3, "O": 63}, "density_g_per_cm3": 7.07, "youngs_modulus_gpa": 172.369, "mean_coordination": 5.882, "mean_bond_length_angstrom": 2.009, "formation_energy_ev_per_atom": -3.481, "static_dielectric_constant": 14.056, "refractive_index": 1.973, "tauc_gap_ev": 5.084, "bulk_modulus_gpa": 141.96, "shear_modulus_gpa": 66.417, "electronic_dielectric_constant": 3.789, "hse06_gap_between_levels_at_gamma_ev": 4.914, "failures": [], "structure_from_the_learned_potential": {"cubic_cell_side_angstrom": 10.468, "positions_angstrom": {"Al": [[5.742, 6.374, 1.525], [6.75, 10.295, 5.369], [1.87, 2.88, 4.911], [5.672, 4.008, 2.86], [6.935, 6.928, 9.686], [0.626, 5.628, 4.041], [7.053, 9.758, 8.532], [6.424, 8.839, 2.348], [5.689, 7.646, 4.85], [4.823, 5.206, 8.796], [9.226, 0.513, 6.495], [6.932, 5.654, 7.055], [3.05, 5.802, 6.166]], "Hf": [[3.704, 0.129, 6.055], [9.51, 1.784, 3.115], [4.199, 7.986, 7.68], [3.514, 1.846, 8.9], [1.331, 9.684, 8.702], [4.346, 1.228, 3.136], [1.885, 4.63, 9.553], [5.003, 3.122, 5.898], [4.288, 9.616, 0.166], [0.671, 8.149, 6.103], [8.89, 4.697, 1.415], [9.252, 8.917, 3.734], [9.06, 9.851, 0.372], [1.725, 9.894, 2.98], [8.078, 5.081, 4.437], [1.126, 1.691, 0.624], [9.713, 6.716, 9.261], [1.483, 7.362, 1.09]], "Nb": [[9.909, 3.829, 6.915], [2.801, 4.65, 2.236], [6.81, 1.78, 0.566]], "O": [[3.301, 1.833, 5.041], [5.624, 4.431, 7.371], [5.923, 2.38, 2.156], [7.007, 5.214, 2.334], [1.556, 6.42, 5.438], [5.899, 8.004, 0.637], [5.791, 6.827, 8.153], [5.03, 1.231, 10.205], [4.314, 6.928, 5.784], [5.308, 9.196, 6.076], [5.57, 7.443, 3.058], [9.457, 7.576, 5.116], [10.143, 2.908, 1.397], [9.579, 5.768, 2.999], [2.192, 3.505, 0.917], [2.816, 8.828, 1.519], [8.047, 8.48, 9.34], [0.387, 8.292, 2.552], [7.604, 0.445, 9.741], [8.297, 6.309, 0.314], [7.632, 3.335, 0.203], [2.638, 0.366, 10.115], [2.805, 5.889, 0.462], [0.602, 7.651, 8.048], [4.577, 5.293, 2.239], [0.122, 4.94, 8.349], [0.612, 9.567, 4.635], [8.026, 4.349, 6.383], [2.569, 1.104, 2.107], [8.127, 0.914, 1.651], [10.404, 9.893, 7.162], [0.285, 5.635, 0.266], [7.598, 10.299, 6.946], [0.11, 8.399, 10.368], [0.038, 0.432, 9.802], [5.659, 1.13, 4.85], [3.356, 4.176, 5.703], [3.936, 3.247, 3.112], [1.821, 6.263, 2.771], [1.545, 2.644, 9.268], [8.194, 8.797, 1.94], [3.014, 8.453, 9.335], [4.745, 1.615, 7.285], [5.346, 10.226, 1.937], [8.082, 6.119, 8.301], [3.437, 9.996, 4.08], [3.218, 5.981, 7.998], [3.801, 3.82, 9.223], [5.733, 5.637, 10.286], [1.104, 3.229, 6.448], [0.042, 0.261, 1.928], [7.011, 9.02, 4.176], [6.926, 6.511, 5.471], [0.673, 1.76, 4.164], [6.17, 4.022, 4.54], [9.992, 4.808, 5.208], [8.701, 0.389, 4.708], [2.602, 8.862, 6.662], [8.456, 3.411, 3.288], [2.445, 0.629, 7.613], [9.264, 2.104, 7.163], [5.321, 9.421, 8.777], [1.572, 4.128, 3.688]]}}, "structure_relaxed_by_dft": {"cubic_cell_side_angstrom": 10.444, "positions_angstrom": {"Al": [[5.742, 6.367, 1.527], [6.757, 10.274, 5.346], [1.872, 2.823, 4.847], [5.656, 4.008, 2.867], [6.932, 6.906, 9.669], [0.627, 5.613, 4.047], [7.013, 9.727, 8.519], [6.426, 8.822, 2.337], [5.658, 7.633, 4.852], [4.824, 5.191, 8.791], [9.19, 0.51, 6.5], [6.908, 5.634, 7.041], [3.034, 5.768, 6.174]], "Hf": [[3.715, 0.121, 6.045], [9.488, 1.773, 3.062], [4.169, 7.957, 7.693], [3.515, 1.851, 8.859], [1.32, 9.67, 8.68], [4.345, 1.235, 3.121], [1.895, 4.639, 9.531], [4.979, 3.112, 5.865], [4.252, 9.623, 0.199], [0.673, 8.117, 6.1], [8.891, 4.695, 1.419], [9.225, 8.851, 3.74], [9.055, 9.842, 0.365], [1.677, 9.963, 3.012], [8.071, 5.099, 4.44], [1.14, 1.695, 0.594], [9.694, 6.691, 9.237], [1.497, 7.396, 1.095]], "Nb": [[9.86, 3.791, 6.907], [2.79, 4.666, 2.229], [6.787, 1.792, 0.556]], "O": [[3.319, 1.82, 5.028], [5.592, 4.42, 7.345], [5.922, 2.391, 2.158], [7.004, 5.2, 2.34], [1.556, 6.391, 5.439], [5.886, 7.997, 0.636], [5.779, 6.804, 8.15], [5.002, 1.243, 10.198], [4.293, 6.892, 5.784], [5.302, 9.155, 6.044], [5.56, 7.435, 3.057], [9.433, 7.501, 5.124], [10.111, 2.912, 1.371], [9.564, 5.783, 3.002], [2.18, 3.506, 0.923], [2.797, 8.87, 1.536], [8.019, 8.452, 9.305], [0.39, 8.314, 2.549], [7.563, 0.436, 9.731], [8.284, 6.3, 0.325], [7.619, 3.339, 0.184], [2.614, 0.375, 10.055], [2.81, 5.899, 0.482], [0.603, 7.633, 8.042], [4.571, 5.292, 2.242], [0.165, 4.93, 8.301], [0.562, 9.531, 4.649], [7.995, 4.331, 6.365], [2.639, 1.1, 2.03], [8.112, 0.929, 1.657], [10.379, 9.868, 7.146], [0.3, 5.637, 0.262], [7.577, 10.243, 6.932], [0.106, 8.394, 10.343], [0.023, 0.462, 9.74], [5.661, 1.125, 4.84], [3.278, 4.125, 5.753], [3.932, 3.257, 3.152], [1.806, 6.267, 2.775], [1.552, 2.659, 9.225], [8.187, 8.781, 1.923], [2.986, 8.418, 9.353], [4.758, 1.618, 7.265], [5.362, 10.214, 1.935], [8.068, 6.069, 8.289], [3.408, 9.985, 4.081], [3.208, 5.962, 8.005], [3.808, 3.814, 9.224], [5.732, 5.62, 10.276], [0.989, 3.052, 6.34], [0.048, 0.273, 1.847], [7.017, 8.997, 4.16], [6.899, 6.511, 5.475], [0.812, 1.62, 3.963], [6.162, 4.033, 4.54], [9.976, 4.787, 5.215], [8.691, 0.408, 4.701], [2.59, 8.833, 6.662], [8.483, 3.417, 3.305], [2.444, 0.631, 7.578], [9.14, 2.092, 7.19], [5.272, 9.417, 8.751], [1.551, 4.106, 3.669]]}}, "run_times": ["melt and quench on the learned potential PET-MAD-S 1.6, 6 runs (96 to 99 atoms): 4,808 to 5,244 s each on 4 vCPUs (AMD EPYC).", "r²SCAN+rVV10 relaxation in VASP, 6 runs (96 to 99 atoms): 235 to 590 s each on 16 vCPUs (AMD EPYC, Intel Xeon).", "r²SCAN response to a field in VASP, 4 runs (97 to 99 atoms): 803 to 1,854 s each on 16 vCPUs (AMD EPYC, Intel Xeon).", "r²SCAN+rVV10 force constants in VASP, 4 runs (97 to 99 atoms): 507 to 753 s each on 16 vCPUs (AMD EPYC, Intel Xeon).", "r²SCAN+rVV10 elastic constants in VASP, 6 runs (96 to 99 atoms): 755 to 1,216 s each on 16 vCPUs (AMD EPYC, Intel Xeon).", "HSE06 levels in VASP, 4 runs (97 to 99 atoms): 162 to 233 s each on 16 vCPUs (AMD EPYC, Intel Xeon).", "r²SCAN optical spectrum in VASP, 4 runs (97 to 99 atoms): 492 to 764 s each on 16 vCPUs (AMD EPYC, Intel Xeon)."]}